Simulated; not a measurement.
{"formula": "YBiO2S", "space_group": "P3m1", "property": "effective masses", "method": {"name": "r²SCAN without spin–orbit coupling or phonons, as the bare bands' conductivity masses, averaged over each edge's carriers at 300 K", "program": "The DFT code and BoltzTraP2 26.3.1", "known_error": "Without spin–orbit coupling, masses in compounds of Tl, Pb, Bi, Po or At can be far off, and in our tests on two lead chalcogenides were about four times the measured ones or more."}, "notes": ["A carrier's mass is the harmonic mean over directions.", "The distance to the next band is the least at one k-point, among the states within 0.1 eV of the edge.", "Spin–orbit coupling on its heavy atoms can change the masses markedly.", "Coordinates of k are in the reciprocal axes of the conventional cell.", "The remaining notes are on the crystal's structure and ground state.", "Without spin–orbit coupling, the gap in r²SCAN of a compound of Pb, Bi or Po can be far wider than the real one, as it is in PbTe and Bi₂Te₃.", "With spin–orbit coupling a gap in r²SCAN is usually too narrow, so it needn't be nearer the real one than the gap without."], "structure": {"cell": {"a": 3.868, "c": 6.74}, "sites": [["Y", "1a", 0, 0, 0], ["Bi", "1b", "1/3", "2/3", 0.4373], ["O", "1a", 0, 0, 0.3376], ["O", "1b", "1/3", "2/3", 0.0901], ["S", "1c", "2/3", "1/3", 0.733]], "relaxed_in": "r²SCAN", "starting_structure": "a calculated one from the Open Quantum Materials Database"}, "values": {"electron_mass_mₑ": 0.64, "electron_masses_by_direction_mₑ": {"in the ab plane": 0.6, "along c": 0.72}, "electron_density_of_states_mass_mₑ": 2.0, "effective_density_of_conduction_states_at_300_K_per_cm3": 7.2e+19, "conduction_bottom_at": "near k = (0.21, 0, 0.14)", "distance_to_the_next_conduction_band_eV": 1.62, "hole_mass_mₑ": 0.72, "hole_masses_by_direction_mₑ": {"in the ab plane": 1.5, "along c": 0.35}, "hole_density_of_states_mass_mₑ": 0.92, "effective_density_of_valence_states_at_300_K_per_cm3": 2.2e+19, "valence_top_at": "A", "distance_to_the_next_valence_band_eV": 0.44}, "ground_state": {"method": "r²SCAN", "program": "dft", "energy_above_hull_meV_per_atom": 61, "magnetic_order": "none"}, "run_times": {"this_property": ["r²SCAN single point with band energies, 6 runs (5 atoms, 144 k-points): from 6 s (bands at 1 k-point) to 16 s (bands at 320 k-points) on 4 vCPUs (AMD EPYC), summing to 65 s.", "BoltzTraP2, band interpolation and Boltzmann transport (5 atoms, 3 bands, 517 irreducible k-points): 10 s on 4 vCPUs (AMD EPYC).", "Together these used 5.0 vCPU-minutes."]}}